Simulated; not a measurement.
{"formula": "Mg(VO)4(PO4)4", "space_group": "P1", "property": "relaxed structure and formation energy", "method": {"name": "r²SCAN+U (U = 1 eV on V)", "program": "dft", "known_error": "On oxides and halides with a U in our tests, it missed measured formation enthalpies by 0.03 eV per atom and volumes by 1% on average. Its competing phases and elements may have used any of our builds. Put on one zero, their energies agreed within 0.13 meV per atom in nine of ten, but about one magnetic run in fifty ended in another state."}, "notes": ["A learned potential took the relaxation's first steps, and DFT finished it. No distortion of lower symmetry was looked for, except any that an order of spins or orbitals brings, so the crystal may be unstable against one.", "The hull is built from a list of measured and predicted phases of these elements, in the same method. Most of those were relaxed by a learned potential and then loosely by DFT, which in a few left the potential's cell as it was.", "The energies of the metals with a U, and of O₂, F₂ and Cl₂, each have a shift that is fitted to measured formation enthalpies.", "A label such as V1 counts that element's sites, in the structure's order.", "The formation energy is relative to hcp Mg, V's fitted energy, black P (measured enthalpies usually start from red P or else from white P, which lies higher) and O₂'s fitted energy.", "In our tests on six oxides and oxyhalides of Ti or V with one d electron, the gap in r²SCAN with a U was 0.1 to 0.7 eV too narrow in three, but about 0.8 too wide in the three whose measured gaps are only 0.1 to 0.2 eV.", "r²SCAN+U can choose the wrong magnetic order, or give one to a crystal that really has none.", "A U can give moments to a compound with one d electron that really has none, as it does the metal SrVO₃, and VO₂, whose ions really pair."], "caution": "Some of these results are doubtful; see the notes after them.", "values": {"formation_energy_eV_per_atom": -2.482, "energy_above_hull_meV_per_atom": 40, "band_gap_eV": 0.22, "gap_is_direct": false, "least_direct_gap_eV": 0.6, "density_g_per_cm3": 3.33, "volume_Å3_per_atom": 11.55, "magnetic_order": "ferromagnetic", "kind_of_order_is_decided_in_this_method": false, "net_moment_μB_per_formula_unit": 2.0, "dimensions_of_bonding": 3, "is_polar": true, "nearest_neighbours_Å": {"P–O": 1.51, "V–O": 1.59, "Mg–O": 2.02}, "neighbours": {"Mg": "6 O at 2.02 to 2.23 Å [1 more O at 2.80 Å]", "V1 and V3": "6 O (1 at 1.61 to 1.65 and 5 at 1.91 to 2.28 Å) [VO₆ octahedron, uneven bonds, angles 75 to 106°]", "V2 and V4": "6 O (1 at 1.59 and 5 at 1.82 to 2.28 Å) [VO₆ octahedron, uneven bonds, angles 79 to 103°]", "P1, P2, P3 and P4": "4 O at 1.51 to 1.57 Å", "O1, O9, O15, O18 and O20": "1 P at 1.54 to 1.57 Å, 1 V at 2.00 to 2.06 Å and 1 Mg at 2.11 to 2.23 Å", "O2, O3, O4, O5, O6, O7, O12, O13, O16, O17 and O19": "1 P at 1.51 to 1.56 Å and 1 V at 1.82 to 1.96 Å (P–O–V 127 to 157°)", "O8, O11 and O14": "2 V (1 at 1.59 to 1.61 and 1 at 2.15 to 2.28 Å) (142 to 146° apart)", "O10": "2 V at 1.65 and 2.28 Å and 1 Mg at 2.02 Å"}, "shortest_distances_of_other_pairs_Å": {"Mg–V": 3.14, "V–V": 3.58}, "lowest_mixture_of_other_formulas": [{"formula": "Mg(VO)2(PO4)2", "space_group": "P2_1/c", "share_of_atoms": 0.517, "formation_energy_eV_per_atom": -2.638, "structure_is_by_analogy": true}, {"formula": "VO(PO4)", "space_group": "P4/n", "share_of_atoms": 0.483, "formation_energy_eV_per_atom": -2.397, "structure_is_from": "the Materials Project"}], "energy_above_that_mixture_meV_per_atom": 40}, "structure": {"cell": {"a": 5.125, "b": 7.371, "c": 10.141, "alpha": 69.65, "beta": 88.53, "gamma": 69.73}, "sites": [["Mg", "1a", -0.0025, -0.0034, -0.0019], ["V", "1a", 0.3752, 0.2984, 0.9698], ["V", "1a", 0.378, 0.7869, 0.7199], ["V", "1a", 0.4852, 0.8059, 0.2448], ["V", "1a", 0.9652, 0.3022, 0.455], ["P", "1a", 0.1045, 0.5844, 0.1628], ["P", "1a", 0.7263, 0.0864, 0.7391], ["P", "1a", 0.8084, 0.0904, 0.2551], ["P", "1a", 0.9942, 0.5615, 0.6639], ["O", "1a", 0.0331, 0.9398, 0.8], ["O", "1a", 0.0683, 0.4264, 0.5758], ["O", "1a", 0.0644, 0.4346, 0.8206], ["O", "1a", 0.1033, 0.9324, 0.2837], ["O", "1a", 0.1388, 0.4541, 0.0715], ["O", "1a", 0.1511, 0.4435, 0.3191], ["O", "1a", 0.1486, 0.7189, 0.6234], ["O", "1a", 0.2084, 0.0813, 0.5246], ["O", "1a", 0.3093, 0.7024, 0.1235], ["O", "1a", 0.3171, 0.0789, 0.0359], ["O", "1a", 0.4572, 0.5903, 0.8633], ["O", "1a", 0.5356, 0.9603, 0.7608], ["O", "1a", 0.5913, 0.9938, 0.3107], ["O", "1a", 0.6215, 0.5932, 0.3777], ["O", "1a", 0.6558, 0.2055, 0.842], ["O", "1a", 0.6782, 0.6971, 0.6289], ["O", "1a", 0.7042, 0.2276, 0.5866], ["O", "1a", 0.736, 0.1995, 0.0906], ["O", "1a", 0.7898, 0.2565, 0.3188], ["O", "1a", 0.8159, 0.7644, 0.1255]], "relaxed_in": "r²SCAN+U (U = 1 eV on V)", "before_relaxation": {"source": "a calculated one from the Materials Project", "space_group": "P1", "cell": {"a": 5.21, "b": 7.463, "c": 10.312, "alpha": 69.17, "beta": 88.51, "gamma": 69.82}, "sites": [["Mg", "1a", 0, 0, 0], ["V", "1a", 0.3784, 0.303, 0.9689], ["V", "1a", 0.3785, 0.7923, 0.718], ["V", "1a", 0.4819, 0.8075, 0.2409], ["V", "1a", 0.9567, 0.3068, 0.4548], ["P", "1a", 0.0986, 0.585, 0.16], ["P", "1a", 0.7324, 0.0853, 0.7426], ["P", "1a", 0.8094, 0.0846, 0.258], ["P", "1a", 0.997, 0.5638, 0.6615], ["O", "1a", 0.038, 0.9413, 0.8012], ["O", "1a", 0.064, 0.4399, 0.5678], ["O", "1a", 0.0744, 0.427, 0.816], ["O", "1a", 0.1029, 0.9291, 0.2845], ["O", "1a", 0.1328, 0.4608, 0.066], ["O", "1a", 0.1471, 0.4382, 0.3144], ["O", "1a", 0.1501, 0.7209, 0.6234], ["O", "1a", 0.2052, 0.0817, 0.5322], ["O", "1a", 0.3012, 0.7039, 0.1226], ["O", "1a", 0.3186, 0.0778, 0.0412], ["O", "1a", 0.4548, 0.5873, 0.8632], ["O", "1a", 0.5449, 0.9584, 0.7628], ["O", "1a", 0.596, 0.9852, 0.3124], ["O", "1a", 0.6243, 0.5853, 0.3746], ["O", "1a", 0.6634, 0.1987, 0.8473], ["O", "1a", 0.6831, 0.6984, 0.6307], ["O", "1a", 0.7036, 0.2333, 0.5917], ["O", "1a", 0.7346, 0.1992, 0.0943], ["O", "1a", 0.7884, 0.2449, 0.3251], ["O", "1a", 0.8125, 0.7635, 0.1238]]}}, "notes_on_the_results": {"notes": ["The lowest orders that were compared lie within 1 meV per magnetic atom of each other, so in this method the crystal would order only below about 10 K, if at all, unless other pairs of spins couple more strongly.", "Through its 6 O, Mg shares edges with 2 V and 2 P, and corners with 3 V and 1 P. Through their 6 O, V1 and V3 each share an edge with 1 Mg, and corners with 1 Mg, 2 V (V–O–V 131 to 145°) and 4 P. Through its 6 O, V2 shares corners with 1 Mg, 2 V (V–O–V 142 to 146°) and 4 P. Through its 6 O, V4 shares corners with 2 V (V–O–V 145 to 146°) and 4 P. Through their 4 O, P1 and P2 each share an edge with 1 Mg, and corners with 4 V. Through its 4 O, P3 shares corners with 1 Mg and 4 V. Through its 4 O, P4 shares corners with 4 V.", "No other structure of this formula was found to lie lower.", "The magnetic order is undecided, since the lowest states are too close to rank with confidence.", "Occupations of the d shells' natural orbitals, out of 1 for each spin, with U = 1 eV on V: V1, majority 0.98, 0.35, 0.29, 0.25, 0.23 and minority 0.31, 0.24, 0.21, 0.18, 0.09; V2, 0.38, 0.33, 0.31 × 2, 0.23 in both spins; V3, majority 0.98, 0.36, 0.30, 0.28, 0.22 and minority 0.31, 0.23, 0.22, 0.21, 0.08; V4, 0.38, 0.33, 0.32, 0.30, 0.23 in both spins.", "The electrons with a U may settle in several states, and this is the lowest that a search found in this cell.", "The band gap is indirect, from the zone-boundary point k = (0.5, 0.5, 0) to the zone-boundary point k = (0, 0.5, 0.5). Both edges of the gap belong to the majority spin. The least direct gap within one spin lies at a point near k = (0.1, 0.29, 0.47). Here k is in the reciprocal axes of the conventional cell."]}, "run_times": {"relaxation_and_ground_state": ["The learned potential PET-OMat, first guess at the structure, which DFT may not use (29 atoms): 21 s on 4 vCPUs (AMD EPYC).", "r²SCAN+U single point, 28 runs: from 10 s (29 atoms, 18 k-points, spin-polarised, light settings) to 1.8 min (29 atoms, 336 k-points) on 16 vCPUs, summing to 23 min.", "r²SCAN+U search for the lowest filling of the orbitals, 2 runs (29 atoms, 8 k-points, spin-polarised, light settings): 38 s to 3.2 min each on 4 vCPUs.", "r²SCAN+U relaxation, 3 runs (29 atoms): from 48 s (120 k-points, 2 steps) to 4.3 min (120 k-points, spin-polarised, 10 steps) on 16 vCPUs, summing to 6.5 min.", "r²SCAN+U single point with band energies, 2 runs (29 atoms, 120 k-points, spin-polarised): 87 s (bands at 119 k-points) and 2.2 min (bands at 253 k-points) on 16 vCPUs (AMD EPYC).", "Together these used 9.0 vCPU-hours."]}}